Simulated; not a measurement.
{"formula": "KYZnCl6", "space_group": "P-31c", "property": "effective masses", "method": {"name": "r²SCAN+rVV10 without spin–orbit coupling or phonons, as the bare bands' conductivity masses, averaged over each edge's carriers at 300 K", "program": "The DFT code and BoltzTraP2 26.3.1", "known_error": "We have no test on bands as narrow as its holes', whose masses depend strongly on the functional, and whose real carriers often hop as small polarons, while in our tests the electrons' masses of 12 semiconductors were 8% off HSE06's."}, "notes": ["A carrier's mass is the harmonic mean over directions.", "The distance to the next band is the least at one k-point, among the states within 0.1 eV of the edge.", "Spin–orbit coupling splits a degenerate valence top, and can make the holes' density-of-states mass lighter.", "The remaining notes are on the crystal's structure and ground state.", "The gap of a halide in r²SCAN+rVV10 is typically 25 to 35% too narrow, by our tests."], "structure": {"cell": {"a": 6.63, "c": 13.246}, "sites": [["K", "2b", 0, 0, 0], ["Y", "2c", "1/3", "2/3", 0.25], ["Zn", "2d", "2/3", "1/3", 0.25], ["Cl", "12i", 0.0195, 0.3793, 0.6405]], "relaxed_in": "r²SCAN+rVV10", "starting_structure": "a calculated one from the Alexandria database"}, "values": {"electron_mass_mₑ": 1.7, "electron_masses_by_direction_mₑ": {"in the ab plane": 1.2, "along c": 9.2}, "electron_density_of_states_mass_mₑ": 2.0, "effective_density_of_conduction_states_at_300_K_per_cm3": 7e+19, "conduction_bottom_at": "Γ", "distance_to_the_next_conduction_band_eV": 0.0, "hole_mass_mₑ": 9.4, "hole_masses_by_direction_mₑ": {"in the ab plane": 6.7, "along c": 49}, "hole_density_of_states_mass_mₑ": 15, "effective_density_of_valence_states_at_300_K_per_cm3": 1.5e+21, "valence_top_at": "Γ", "distance_to_the_next_valence_band_eV": 0.0}, "ground_state": {"method": "r²SCAN+rVV10", "program": "dft", "energy_above_hull_meV_per_atom": 38, "magnetic_order": "none"}, "notes_on_the_results": {"notes": ["Two bands meet at the valence top, to within 5 meV."]}, "run_times": {"this_property": ["r²SCAN+rVV10 single point with band energies, 4 runs (18 atoms, 32 k-points): from 6 s (bands at 24 k-points) to 38 s (bands at 320 k-points) on 16 vCPUs (Intel Xeon), summing to 1.7 min.", "r²SCAN+rVV10 single point with band energies, 2 runs (18 atoms, 32 k-points): 20 s (bands at 1 k-point) and 24 s (bands at 10 k-points) on 4 vCPUs (Intel Xeon).", "BoltzTraP2, band interpolation and Boltzmann transport (18 atoms, 16 bands, 122 irreducible k-points): 6 s on 4 vCPUs (AMD EPYC).", "Together these used 30 vCPU-minutes."]}}